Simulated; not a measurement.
{"formula": "CaNi2Cu", "space_group": "R3m", "property": "plasma frequency and Fermi velocity", "method": {"name": "r²SCAN", "program": "The DFT code and BoltzTraP2 26.3.1", "known_error": "In our tests on 28 metals, its plasma frequencies missed the measured ones by 13% in the median and were mostly too high, most of all in the magnets Fe and FeSn, at 1.7 and 2.6 times the measured."}, "notes": ["BoltzTraP2 interpolated the bands from 366 irreducible k-points. The sums over the Fermi surface are at 300 K, without spin–orbit coupling. The plasma frequency is Drude's, unscreened. All electrons are taken to have one mean free path λ, which isn't calculated. Correlations that make electrons heavier are left out.", "These are the figures of the magnetic order that is given, and can change much with that order."], "caution": "The crystal's structure or ground state is in some doubt; see the notes after the results.", "structure": {"cell": {"a": 4.025, "c": 14.458}, "sites": [["Ca", "3a", 0, 0, 0], ["Ni", "3a", 0, 0, 0.1898], ["Ni", "3a", 0, 0, 0.5103], ["Cu", "3a", 0, 0, 0.8082]], "relaxed_in": "r²SCAN", "starting_structure": "a calculated one from the Alexandria database"}, "values": {"plasma_frequency_eV": 4.77, "rms_fermi_velocity_1e5_m_per_s": 5.42, "resistivity_times_mean_free_path_1e-16_ohm_m2": 12.8, "lowest_plasma_frequency_eV": 3.2, "highest_plasma_frequency_eV": 5.39, "resistivity_times_mean_free_path_along_best_axis_1e-16_ohm_m2": 9.98, "resistivity_times_mean_free_path_along_worst_axis_1e-16_ohm_m2": 29.6, "spin_polarisation_of_current_percent": 40}, "ground_state": {"method": "r²SCAN", "program": "dft", "energy_above_hull_meV_per_atom": 60, "magnetic_order": "ferromagnetic", "kind_of_order_is_decided_in_this_method": false}, "notes_on_the_results": {"notes": ["The plasma frequency is 5.39 eV in the ab plane and 3.20 along c, with a root mean square of 4.77.", "The resistivity times λ is 9.98 × 10⁻¹⁶ Ω m² in the ab plane and 29.6 along c, with a harmonic mean of 12.8.", "The mean plasma frequency is 4.00 eV for the majority spin and 2.61 eV for the minority spin, which add in squares. In these sums the two spins have 0.21 and 0.29 states per eV and atom, with root-mean-square velocities of 6.94 and 3.91 × 10⁵ m/s. With one relaxation time, the current's spin polarisation is 40%, in favour of the majority spin.", "The remaining notes are on the crystal's structure and ground state.", "Another structure of this formula, one from OQMD in space group R-3m, lies 58 meV per atom below the crystal.", "The magnetic order is undecided, since the lowest states are too close to rank with confidence. DFT often gives a metal weak moments that the real one lacks, so this one's may not be real."]}, "run_times": {"this_property": ["r²SCAN single point with band energies, 3 runs (4 atoms, 4,000 k-points, spin-polarised): from 16 s (bands at 144 k-points) to 28 s (bands at 366 k-points) on 16 vCPUs, summing to 60 s.", "BoltzTraP2, band interpolation and Boltzmann transport, 2 runs (4 atoms, 8 bands): 10 s (144 irreducible k-points) and 10 s (366 irreducible k-points) on 4 vCPUs (AMD EPYC).", "Together these used 17 vCPU-minutes."]}}